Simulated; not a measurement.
{"formula": "TiPd3Au", "space_group": "P-1", "property": "Bader charges", "method": {"name": "r²SCAN, with Bader's analysis of the density", "program": "our DFT code", "known_error": "In our tests on over 100 crystals, our DFT code's and VASP's mean charges of an element differed by 0.01 e in the median, and by about 0.3 e at most, in perchlorates, where our DFT code's match a calculation with all the electrons."}, "notes": ["Sites are numbered by element in the order of the structure's list, and are given only where an element's atoms differ by 0.05 e or more.", "A Bader charge is not an oxidation state: in a salt it's usually smaller, and in an alloy it also counts how the atoms share the space.", "Our own script averages the atoms' charges, and gives any maximum of the density on a bond between two like atoms of a non-metal or metalloid to those atoms.", "Electrons between the atoms, as in an electride, count as an atom's unless the density has a maximum there.", "The values leave out spin–orbit coupling."], "structure": {"cell": {"a": 4.862, "b": 5.554, "c": 6.249, "alpha": 77.87, "beta": 74.12, "gamma": 73.65}, "sites": [["Ti", "2i", 0.228, 0.2709, 0.6057], ["Pd", "1a", 0, 0, 0], ["Pd", "1c", 0, 0.5, 0], ["Pd", "2i", 0.1878, 0.7848, 0.6022], ["Pd", "2i", 0.41, 0.0893, 0.2162], ["Au", "2i", 0.3866, 0.5947, 0.2064]], "relaxed_in": "r²SCAN", "starting_structure": "a calculated one from the Alexandria database"}, "values": {"mean_charges_e": {"Ti": 1.58, "Pd": -0.34, "Au": -0.56}, "charges_of_unlike_sites_e": {"Pd1": -0.27, "Pd2": -0.25, "Pd3": -0.47, "Pd4": -0.29}, "mean_basin_volumes_Å3": {"Ti": 9.7, "Pd": 16.2, "Au": 18.7}}, "ground_state": {"method": "r²SCAN", "program": "our DFT code", "energy_above_hull_meV_per_atom": 62, "magnetic_order": "none"}, "run_times": {"this_property": ["Our DFT code, r²SCAN single point with Bader charges (10 atoms, 560 k-points): 15 s on 16 vCPUs (AMD EPYC)."]}}